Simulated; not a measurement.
{"formula": "C3H8CuN2O4", "space_group": "P2_1/c", "property": "electric field gradients and quadrupole couplings", "method": {"name": "r²SCAN+rVV10", "program": "dft", "known_error": "In our tests on 74 crystals, none a known magnet or with a U, 83 quadrupole couplings lay typically 10% from the measured ones, but small ones can be far off, and in four salts with nearly degenerate d orbitals Fe's Mössbauer splittings were mostly 1.6 to 3 times too large."}, "notes": ["The gradients are for atoms at rest. Vzz is the tensor's principal value of largest size. A coupling is the size of eQVzz/h, for the isotope's tabulated quadrupole moment Q (Stone, IAEA, INDC(NDS)-0833, 2021). A site's number counts its element's sites in the structure's order.", "The gradients are those of the magnetic state, whose order, uneven filling of the orbitals or slight distortion can give a site a gradient or an asymmetry that the structure's symmetry forbids. Where it makes a site's atoms differ, the largest is given. An NQR line leaves out the hyperfine field of that order, which would split it.", "Our tests had no ²H, and no ¹⁴N in a molecule. Where water or a CH₃, NH₃ or NH₄ group turns, a measured coupling is an average, and can be far smaller.", "The remaining notes are on the crystal's structure and ground state.", "Without a U, the gap in r²SCAN+rVV10 of a compound with moments on an open d shell can be several times too narrow.", "r²SCAN+rVV10 can choose the wrong magnetic order, or give one to a crystal that really has none."], "caution": "Some of these results are doubtful; see the notes after them.", "values": {"sites": {"N1": {"Vzz_1e21_V_per_m2": 0.85, "asymmetry": 0.58, "isotope": "14N", "quadrupole_coupling_size_MHz": 0.419, "highest_NQR_line_MHz": 0.375}, "N2": {"Vzz_1e21_V_per_m2": -5.25, "asymmetry": 0.48, "isotope": "14N", "quadrupole_coupling_size_MHz": 2.59, "highest_NQR_line_MHz": 2.26}, "H1": {"Vzz_1e21_V_per_m2": 3.41, "asymmetry": 0.08, "isotope": "2H", "quadrupole_coupling_size_MHz": 0.236, "highest_NQR_line_MHz": 0.182}, "H2": {"Vzz_1e21_V_per_m2": 3.16, "asymmetry": 0.08, "isotope": "2H", "quadrupole_coupling_size_MHz": 0.218, "highest_NQR_line_MHz": 0.168}, "H3": {"Vzz_1e21_V_per_m2": 2.55, "asymmetry": 0.05, "isotope": "2H", "quadrupole_coupling_size_MHz": 0.176, "highest_NQR_line_MHz": 0.134}, "H4": {"Vzz_1e21_V_per_m2": 2.63, "asymmetry": 0.07, "isotope": "2H", "quadrupole_coupling_size_MHz": 0.182, "highest_NQR_line_MHz": 0.139}, "H5": {"Vzz_1e21_V_per_m2": 2.67, "asymmetry": 0.04, "isotope": "2H", "quadrupole_coupling_size_MHz": 0.185, "highest_NQR_line_MHz": 0.14}, "H6": {"Vzz_1e21_V_per_m2": 2.7, "asymmetry": 0.05, "isotope": "2H", "quadrupole_coupling_size_MHz": 0.187, "highest_NQR_line_MHz": 0.142}, "H7": {"Vzz_1e21_V_per_m2": 2.68, "asymmetry": 0.04, "isotope": "2H", "quadrupole_coupling_size_MHz": 0.185, "highest_NQR_line_MHz": 0.141}, "H8": {"Vzz_1e21_V_per_m2": 2.75, "asymmetry": 0.02, "isotope": "2H", "quadrupole_coupling_size_MHz": 0.19, "highest_NQR_line_MHz": 0.143}, "Cu": {"Vzz_1e21_V_per_m2": -7.06, "asymmetry": 0.6, "Vzz_axis": "at 87° to its shortest bond (to O)", "isotope": "63Cu", "quadrupole_coupling_size_MHz": 37.6, "highest_NQR_line_MHz": 19.9}, "C1": {"Vzz_1e21_V_per_m2": 3.34, "asymmetry": 0.26}, "C2": {"Vzz_1e21_V_per_m2": 2.83, "asymmetry": 0.24}, "C3": {"Vzz_1e21_V_per_m2": -0.43, "asymmetry": 0.8}, "O1": {"Vzz_1e21_V_per_m2": 21.8, "asymmetry": 0.35, "isotope": "17O", "quadrupole_coupling_size_MHz": 13.5, "highest_NQR_line_MHz": 3.96}, "O2": {"Vzz_1e21_V_per_m2": 13.8, "asymmetry": 0.91, "isotope": "17O", "quadrupole_coupling_size_MHz": 8.54, "highest_NQR_line_MHz": 2.29}, "O3": {"Vzz_1e21_V_per_m2": 21.1, "asymmetry": 0.92, "isotope": "17O", "quadrupole_coupling_size_MHz": 13.1, "highest_NQR_line_MHz": 3.51}, "O4": {"Vzz_1e21_V_per_m2": 20.6, "asymmetry": 0.96, "isotope": "17O", "quadrupole_coupling_size_MHz": 12.8, "highest_NQR_line_MHz": 3.4}}}, "structure": {"cell": {"a": 8.67, "b": 7.92, "c": 9.18, "beta": 105.26}, "sites": [["N", "4e", 0.1702, 0.1148, 0.1694], ["N", "4e", 0.2052, 0.6176, 0.3254], ["H", "4e", 0.1791, 0.7425, 0.3306], ["H", "4e", 0.1964, 0.5638, 0.4241], ["H", "4e", 0.332, 0.0938, 0.5585], ["H", "4e", 0.3365, 0.5706, 0.9295], ["H", "4e", 0.349, 0.7175, 0.639], ["H", "4e", 0.3995, 0.0384, 0.8312], ["H", "4e", 0.4533, 0.6655, 0.4042], ["H", "4e", 0.4828, 0.1494, 0.334], ["Cu", "4e", 0.0309, 0.5238, 0.1646], ["C", "4e", 0.2999, 0.5391, 0.0323], ["C", "4e", 0.3705, 0.5956, 0.3137], ["C", "4e", 0.3897, 0.6516, 0.1613], ["O", "4e", 0.0955, 0.522, 0.6862], ["O", "4e", 0.1329, 0.5621, 0.0042], ["O", "4e", 0.1556, 0.2404, 0.2464], ["O", "4e", 0.2534, 0.1147, 0.0795]], "relaxed_in": "r²SCAN+rVV10", "starting_structure": "a measured one from the Crystallography Open Database"}, "ground_state": {"method": "r²SCAN+rVV10", "program": "dft", "energy_above_hull_meV_per_atom": 406, "magnetic_order": "antiferromagnetic"}, "notes_on_the_results": {"notes": ["By Löwdin's projections, Cu's d orbitals hold 9.33 electrons, and dxy + dx²−y² − (dxz + dyz)/2 − dz² is −0.56, with z along the axis of Vzz. These counts move charge from anions to cations, so they compare only between sites with like neighbours, and to about 0.03 electron. A positive imbalance makes Vzz more positive, but uneven p orbitals, which aren't counted, often outweigh it.", "Where the asymmetry is near 1, Vzz's sign and axis say little."]}, "run_times": {"this_property": ["r²SCAN+rVV10 single point with electric field gradients (72 atoms, 72 k-points, spin-polarised): 3.7 min on 16 vCPUs (Intel Xeon).", "r²SCAN+rVV10 single point (72 atoms, 72 k-points, spin-polarised): 4.2 min on 16 vCPUs (Intel Xeon).", "Together these used 2.1 vCPU-hours."]}}